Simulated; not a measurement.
{"formula": "LaFe12O19", "space_group": "P6_3/mmc", "property": "orbital make-up of the electronic states", "method": {"name": "r²SCAN+U (U = 2.5 eV on Fe), with Löwdin's projections of the states", "program": "our DFT code", "known_error": "In our tests on eleven compounds of Cr to Ni, VASP's U, which acts on other orbitals than our DFT code's, gave the d states 1 to 9 points more of the valence edge, in one made the lowest empty state another band's, and moved the d states' centre up by up to 0.4 eV and the anion's p down by up to 0.6 in the five where those were compared, while another choice of orbitals often changes a share by 10 to 60% of itself."}, "notes": ["Our DFT code projects the states on free atoms' orbitals, made orthogonal by Löwdin's method, and our own script averages over energy, so counts and shares are approximate.", "A shell's centre is the mean energy of the middle 80% of its filled states, over all its element's atoms, and its marks are the means around their 10% and 90% points. Its count includes its share of the bonds, so a formally empty shell has one too.", "What a shell has below the lowest energy that is counted, as in the 2s bands of N, O and F, is left out, so its count can be short.", "Energies are from the valence-band top, and states are counted down to −12 eV. A shell may have gaps between its marks, so its centre is a mean and needn't be a level. Weight in a distant band can pull a mark far out, and the centre too.", "The U lowers the filled states of the shell that it acts on and raises the empty ones, so these figures depend on its size.", "The shares of the highest filled and the lowest empty state are means over any states that are degenerate with them. Those within 0.3 eV can differ, since a flatter band nearby can outweigh that state.", "The rest of the states lies in shells that aren't named, such as most elements' outer s, or in no orbital, as between the atoms. Most metals' empty p shells aren't projected on, so their neighbours' counts and shares take in part of that weight.", "The d shell of La is wide enough to take in part of the neighbours' states, so its weight in the filled states can be too high.", "The f shell of La is empty in the free atom, so its count is mixed in from other states, and its weight in the filled states depends much on the projection.", "The remaining notes are on the crystal's structure and ground state.", "In our tests on oxides, the gap in r²SCAN with a U missed measured ones by 0.5 eV on average, and was about as often too wide as too narrow.", "r²SCAN+U can choose the wrong magnetic order, or give one to a crystal that really has none."], "caution": "The crystal's structure or ground state is in some doubt; see the notes after the results.", "structure": {"cell": {"a": 5.913, "c": 22.806}, "sites": [["La", "2c", "1/3", "2/3", 0.25], ["Fe", "2a", 0, 0, 0], ["Fe", "2b", 0, 0, 0.25], ["Fe", "4f", "1/3", "2/3", 0.5279], ["Fe", "4f", "1/3", "2/3", 0.6897], ["Fe", "12k", 0.1676, 0.3352, 0.1087], ["O", "4e", 0, 0, 0.1539], ["O", "4f", "1/3", "2/3", 0.0563], ["O", "6h", 0.8182, 0.6364, 0.25], ["O", "12k", 0.1611, 0.3222, 0.5561], ["O", "12k", 0.4899, 0.9798, 0.1558]], "relaxed_in": "r²SCAN+U (U = 2.5 eV on Fe)", "starting_structure": "a calculated one from the Materials Project"}, "values": {"filled_shells": {"La 5d": {"electrons_per_atom": 1.1, "centre_eV": -4.38, "lower_mark_eV": -7.1, "upper_mark_eV": -2.6}, "La 4f": {"electrons_per_atom": 0.2, "centre_eV": -3.48, "lower_mark_eV": -6.0, "upper_mark_eV": -2.1}, "Fe 3d": {"electrons_per_atom": 5.7, "centre_eV": -6.7, "lower_mark_eV": -8.4, "upper_mark_eV": -2.7}, "O 2p": {"electrons_per_atom": 5.2, "centre_eV": -4.41, "lower_mark_eV": -7.5, "upper_mark_eV": -2.2}}, "shares_within_0.3_eV_of_the_valence_band_top_percent": {"Fe 3d": 88, "O 2p": 10, "the rest": 2}, "shares_within_0.3_eV_of_the_conduction_band_bottom_percent": {"Fe 3d": 92, "O 2p": 5, "La 5d": 1, "the rest": 2}, "shares_of_the_highest_filled_state_percent": {"Fe 3d": 87, "O 2p": 12, "the rest": 1}, "shares_of_the_lowest_empty_state_percent": {"Fe 3d": 92, "La 5d": 3, "O 2p": 3, "the rest": 1}, "other_spins_edge_below_the_valence_band_top_eV": 1.18, "other_spins_edge_above_the_conduction_band_bottom_eV": 0.53, "top_and_bottom_have_opposite_spins": false}, "ground_state": {"method": "r²SCAN+U", "program": "our DFT code", "energy_above_hull_meV_per_atom": 24, "magnetic_order": "ferrimagnetic"}, "notes_on_the_results": {"notes": ["The remaining notes are on the crystal's structure and ground state.", "The electrons with a U may settle in several states, and this is the lowest that a search found in this cell."]}, "run_times": {"this_property": ["Our DFT code, r²SCAN+U single point with density of states (64 atoms, 108 k-points, 363-point k-mesh for the density of states, spin-polarised): 7.3 min on 16 vCPUs (AMD EPYC)."]}}